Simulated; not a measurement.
{"formula": "TaN", "space_group": "Fm-3m", "property": "dilute substitutional solute", "of": {"solute": "Rh"}, "method": {"name": "r²SCAN supercell, relaxed in a fixed cell and corrected for its strain", "program": "dft", "known_error": "In pure non-magnetic metals, plain r²SCAN missed 22 measured heats of solution by 0.13 eV on average and up to 0.5, 32 changes of volume by 0.6 Å³ and up to 3.8, with transition metals' the worst, and 18 bindings with a vacancy by 0.07 eV and up to 0.2, and all three heats at saturation were 0.3 to 0.7 eV too high; no compound was checked."}, "notes": ["One atom of Rh took the place of one of Ta or N in a supercell of 54 atoms that repeats every 9.3 Å, and the atoms were relaxed in the fixed cell. Each of two unlike sites was calculated.", "No site between the atoms was calculated. Each relaxation kept its starting symmetry, so a lower form with less would have been missed. Zero-point motion and the entropy of vibrations are left out.", "The values leave out spin–orbit coupling."], "caution": "Some of these results are doubtful; see the notes after them.", "structure": {"cell": {"a": 4.396}, "sites": [["Ta", "4a", 0, 0, 0], ["N", "4b", 0.5, 0.5, 0.5]], "relaxed_in": "r²SCAN", "starting_structure": "a calculated one from the Materials Project"}, "values": {"replaces": "Ta", "heat_of_solution_from_its_element_eV": 1.95, "chemical_potential_of_the_replaced_atom_for_that_heat_from_its_element_eV": -0.6, "heat_of_solution_at_saturation_eV": 2.61, "change_of_volume_Å3_per_solute_atom": 4.8, "solute_moment_μB": 1.4, "strongest_binding_with_a_neighbouring_vacancy_that_is_not_rare_at_that_chemical_potential_eV": null}, "ground_state": {"method": "r²SCAN", "program": "dft", "energy_above_hull_meV_per_atom": 397, "magnetic_order": "none"}, "notes_on_the_results": {"notes": ["With a vacancy of N at 2.20 Å, a check fails. The crystal itself has a lower form, into which the defect lets it relax. With the atom put back, the supercell of 54 atoms relaxes to 41 meV per atom under the crystal, or 2.20 eV in all. There N has moved furthest, by 0.30 Å, and to within 0.1 Å the space group is I4mm. So any figure below for the binding energy is only as calculated, and doesn't count as a value.", "Its heat of solution on Ta is 1.95 eV, counted from fcc Rh (space group Fm-3m). That is for the growth of the host that favours the solute most, with a chemical potential, counted from the element at 0 K, of −0.60 eV for Ta, in equilibrium with solid Ta₅N₆ from the Materials Project. It would be 2.62 eV on N, in the growth that favours each. At saturation the heat on Ta is 2.61 eV, with chemical potentials, counted from the elements at 0 K, of −0.66 eV for Rh and −0.60 eV for Ta, in equilibrium with solid Ta₅N₆ from the Materials Project and solid TaRh₃ from the Materials Project. The higher that is, the less dissolves. The host lies 289 meV per atom above its competing phases, which set the chemical potentials. Its own atoms' are on average that much higher, and one element's may be several times that, which would shift the heats.", "Relaxing moves the nearest atoms: 6 N by 0.14 Å outwards on average. By the cell's stress and the host's bulk modulus, each atom of Rh would swell the crystal by 4.8 Å³, or 45% of a mean atom's volume. For the fixed cell's strain, 0.03 eV has been taken off its energy there. The Rh has a moment of 1.41 μB. A real solute's may fluctuate or be screened, which this calculation can't show, and its size and heat depend on it. The cell has a net moment of 2.03 μB, along the solute's.", "Its binding energy with a vacancy of N at 2.20 Å is 1.32 eV, so they attract. There the Rh, which is on Ta, moves 0.36 Å towards the empty site, which is 16% of the way. With other neighbours it is −0.12 eV for Ta at 3.11 Å. Each is counted from the solute and the vacancy in cells of their own, with every cell corrected for its strain. A lone vacancy takes −2.79 eV on N and −2.47 eV on Ta, in the growth for which the heat of solution is given. A kind that takes over 0.3 eV more than the cheapest is rare, and its binding doesn't count.", "With a vacancy of Ta at 3.11 Å, a check fails. The crystal itself has a lower form, into which the defect lets it relax. With the atom put back, the supercell of 54 atoms relaxes to 45 meV per atom under the crystal, or 2.43 eV in all. There Ta has moved furthest, by 0.28 Å, and to within 0.1 Å the space group is Imm2. That bears on no value, but does on any figure above for that site or pair.", "The remaining notes are on the crystal's structure and ground state.", "The crystal lies 397 meV per atom above another structure of this formula, a measured one (COD 2106407) in space group P-62m."]}, "run_times": {"this_property": ["Choice of a supercell: 3 s on 16 vCPUs (Intel Xeon).", "r²SCAN single point, 4 runs: from 3 s (2 atoms, 21×21×21 k-mesh) to 43 s (54 atoms, 7×7×7 k-mesh) on 4 vCPUs, summing to 55 s.", "r²SCAN single point, 18 runs: from 12 s (54 atoms, 3×3×3 k-mesh, spin-polarised) to 2.5 min (53 atoms, 7×7×7 k-mesh) on 16 vCPUs (AMD EPYC), summing to 13 min.", "r²SCAN relaxation in a fixed cell, 13 runs (3×3×3 k-mesh): from 11 s (54 atoms, 5 steps) to 93 s (53 atoms, 14 steps) on 16 vCPUs, summing to 7.0 min.", "Together these used 5.3 vCPU-hours.", "Its runs, timed or not, include those on the perfect crystal, but not any shared ones behind its elements' energies and its competing phases."]}}